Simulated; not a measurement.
{"formula": "CaNbPd6", "space_group": "P4/mmm", "property": "optical response and colour of a metal", "method": {"name": "r²SCAN", "program": "dft", "known_error": "In our tests on 21 metals, its reflectance near 633 nm missed the measured one by 4 percentage points in the median, but by 19 to 28 in copper, TiN and AuAl₂, and in an earlier test by 38 in VN."}, "notes": ["The spectrum is that of independent particles, without local fields or spin–orbit coupling. The free electrons' damping isn't calculated, but taken as 0.1 eV. The transitions between bands are smeared by 0.1 eV, and their lifetimes, which would smooth peaks and dips, are left out.", "A reflectance is a flat surface's at normal incidence, and the colour is that of its mirror reflection in daylight. They and ε are means over polarisations. The film is free-standing and has that mean ε, and the sunlight is AM1.5G. The sphere is far smaller than the wavelength, and a value for a range is a mean over photon energy. The dip is the lowest clear local minimum from 390 to 750 nm, and its place is only rough.", "The lowest plasmon is taken as the first energy at which ε₁ rises through zero with an ε₂ under 2, or under 5 if that zero is sharp. The strongest peak of energy loss can lie far higher. Over 8 eV ε₁ often grazes zero, so the plasmon can be many eV wide, and another zero could have counted. Its energy hasn't been tested against measurement."], "values": {"unscreened_plasma_energy_of_free_electrons_eV": 3.31, "least_unscreened_plasma_energy_over_polarisations_eV": 2.57, "polarisation_of_plasmon_and_onset": "across c", "lowest_plasmon_eV": 9.13, "interband_onset_eV": null, "reflectance_percent": {"450 nm": 54, "550 nm": 60, "633 nm": 63, "650 nm": 63}, "permittivity_at_633_nm": {"ε1": -0.54, "ε2": 37}, "dip_in_reflectance": {"wavelength_nm": 410, "reflectance_percent": 53}, "interband_ε2": {"0.5 eV": 14, "0.75 eV": 10, "1 eV": 25, "1.25 eV": 27, "1.5 eV": 37, "2 eV": 34, "3 eV": 20, "5 eV": 7.7}, "plasmonic_quality_−ε1/ε2_at_633_nm": 0.01, "colour_CIELAB": {"L*": 82, "a*": 0, "b*": 5, "C*": 5}, "sunlight_absorbed_by_an_opaque_piece_percent": 43, "daylight_through_a_10_nm_film_percent": 15, "width_of_hyperbolic_range_eV": 0.0, "absorption_of_a_small_sphere_in_water_um2_per_um3": {"400 to 700 nm": 11, "700 to 1350 nm": 2.4}, "mean_interband_ε2_from_800_to_2500_nm": 22}, "structure": {"cell": {"a": 4.002, "c": 8.051}, "sites": [["Ca", "1a", 0, 0, 0], ["Nb", "1b", 0, 0, 0.5], ["Pd", "1c", 0.5, 0.5, 0], ["Pd", "1d", 0.5, 0.5, 0.5], ["Pd", "4i", 0, 0.5, 0.268]], "relaxed_in": "r²SCAN", "starting_structure": "a calculated one from the Alexandria database"}, "ground_state": {"method": "r²SCAN", "program": "dft", "energy_above_hull_meV_per_atom": 0, "magnetic_order": "none"}, "notes_on_the_results": {"notes": ["The free electrons' plasma energy is 3.31 eV (3.6 across c and 2.6 along c). The plasmon is given for light polarised across c, where the crystal conducts best. That polarisation's ε₁ first rises through zero at 0.58 eV, but with an ε₂ of 11 that is too damped to count as a plasmon. The lowest zero that is sharp, or has little loss, is the plasmon at 9.13 eV.", "Up to 8 eV, the mean ε₂ of the transitions between bands has a local peak of 44 at 1.8 eV. For light polarised across c, the ε₂ of the transitions between bands is already over 1 at 0.3 eV, the lowest energy that is looked at, so no onset is given. A clear window, in which it stays under 1 just above the plasmon, is looked for only where the plasmon lies under 5 eV.", "At 633 nm, by axis, ε is −4.4 + 43i across c and 7.1 + 26i along c. Depending on the polarisation, it reflects 67% across c and 54% along c, a contrast of 12 points by the unrounded values.", "The absorption of a small sphere of it in water has no strong, clear peak between 0.5 and 5 eV, but rises to 67 μm² per μm³ by 5 eV. The sphere's plasmon needs ε₁ near −3.5 and a small ε₂.", "From 1.90 eV to 2.42 eV, ε₁ is negative for one polarisation and positive for another, and that is the widest of several such stretches. But to count as hyperbolic it has to be larger in size than ε₂ in both, and no such range is 0.05 eV wide. Within that stretch it comes nearest at 2.12 eV, where ε is −7.3 + 30i across c and 11 + 27i along c."]}, "run_times": {"this_property": ["r²SCAN single point with independent-particle optics (8 atoms, 486 k-points, 80 empty bands, k·p interpolation between the k-points): 41 min on 4 vCPUs (AMD EPYC)."]}}